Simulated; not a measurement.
{"property": "XPS core-level shifts at a defect", "host": "wurtzite GaN", "formula": "GaN", "space_group": "P6_3mc", "defect": "Mg on a site of Ga next to a vacancy of N", "symbol": "Mg_Ga–v_N(0)", "charge": 0, "series": ["Core-level shifts of Mg in wurtzite GaN", "Core-level shifts of the host's atoms around a guest on a site of Ga next to a vacancy of N in wurtzite GaN"], "method": "Every value is calculated by DFT, and not measured, in the plane-wave PAW program VASP 6.6.1. The cell has 156 sites, on a lattice from r²SCAN in our DFT code, with one mean-value k-point, a cutoff of 410 eV, a finer grid for the density than usual and the PAW files Ga_d_GW, Mg_GW and N. The start is the lowest state of this charge in an earlier search of many sites, shapes and spins, in r²SCAN and HSE06. Its relaxation is in the meta-GGA r²SCAN, as a closed shell. That state's bonds, charges and core levels are used to choose at most three atoms, within 5.5 Å of the defect. On that structure, r²SCAN, the screened hybrid HSE06 and the GGA PBEsol give each one's binding energy as the difference of two total energies (ΔSCF), without and with a whole core hole. Its electron leaves the cell, the valence electrons relax, and the atoms and the other core electrons are held. The hole has no spin, and there is no spin–orbit coupling. Such an energy holds a constant of the PAW file, so only its shift is given, from a reference in the same supercell. Our own code aligns each cell with the perfect one by its far atoms' core levels, and takes out the potential of a charged defect's images, as Kumagai and Oba's point charges (Phys. Rev. B 89, 195205) in the crystal's calculated static permittivity. Bader charges are from critic2, with the smooth valence density summed in the whole density's basins, so they can differ from all-electron ones. The warm-ups start from neutral atoms' density, which in a charged cell draws a harmless warning from VASP's mixer (BRMIX).", "definitions": "A positive shift is to a higher binding energy. It's that between two peaks of one sample, with one Fermi level, in the limit of few defects. A defect that moves the Fermi level also moves all the peaks together, which isn't counted. A charged defect's own potential is counted, with no screening by free carriers or by a nearby defect of the other sign. The initial-state part is from the Kohn–Sham core level in the ground state, and the screening part is the rest, which is negative where the electrons screen the hole better than at the reference. The final state is the one that an SCF with a closed shell reached, and there are no satellites, widths or intensities. Few atoms lie beside a dilute defect, so a shift doesn't show that its peak could be seen. A small v is a vacancy.", "lab_check": "This method missed its lab check, whose mark was a mean miss of 25%. On 36 shifts of a host's atom with one or two known bonds changed, r²SCAN's mean miss was 0.63 eV, or 56% of the measured shifts' mean size (59% in HSE06 and 52% in PBEsol). Of the 34 that were measured at 0.3 eV or more, it gave 33 the right sign and 1 almost no shift, but it gave the smaller shift of Si–H in silicon the wrong sign. All are lines of O, C, Si, Ge or As, so no metal's line was checked, and none was measured at a lone defect in a bulk crystal. They are of the same bond at a surface, at an interface or in a film, where its strain, screening and charge differ. Our shift was too large in 13 of the 14 where our defect was charged (mostly O–H), and too small in 15 of the 22 where it was neutral. On 6 shifts between two forms of a guest, mostly in heavily doped or implanted samples, r²SCAN's mean miss was 2.55 eV (89%), with every sign right. Most of that miss is from two shifts in SiO₂ between forms of opposite charge, which it made about 2.5 times too large.", "known_error": "In our tests in r²SCAN, a cell about twice as large moved 35 shifts at 16 charged defects by a mean 0.02 eV (1.5% of their mean size) and at most 0.08, and 12 shifts at 6 neutral ones by a mean 0.04 eV (6%) and at most 0.15, at a deep defect in silicon. A cutoff of 600 eV with harder PAW files for the light elements moved 20 shifts by a mean 0.01 eV (0.7%). Like atoms' core levels in the perfect cells differ by up to 0.04 eV, and mostly by under 0.01, so a shift of under 0.1 eV means little. Searching 61 defects again, with three times the random moves, found a lower state at 7 of their 183 stable charges (4%).", "notes": ["Any electrons in the empty site are counted in its neighbours' Bader charges, and can be shared out unevenly among like atoms, so only their sum is reliable.", "In our test on one pair of gas molecules, the frozen core of this PAW file for Mg made the Mg 2p shift 13% larger than all-electron ΔSCF's in PySCF."], "lines": [{"line": "Mg 2p", "atom": "Mg1", "which": "the defect's own Mg", "neighbours_in_r²SCAN": "3 N at 2.00 Å", "Bader_charge_in_r²SCAN_e": 1.6, "against": "the line of Mg_Ga(-1) in the same crystal", "shift_eV": {"r²SCAN": 1.09, "HSE06": 1.11, "PBEsol": 1.05}, "agreement_between_methods": "The three methods agree on the sign. They span 0.06 eV, or 6% of their mean size.", "parts_in_r²SCAN_eV": {"initial_state": 1.22, "screening": -0.13}, "alignment_and_images_included_in_r²SCAN_eV": 0.3, "reference_sites_in_r²SCAN": [{"neighbours": "4 N at 2.03 to 2.04 Å", "Bader_charge_e": 1.62}]}, {"line": "N 1s", "atom": "N7", "which": "the N whose bonds the defect changes most, or one of several such, which is on or near a site of its own, 2.0 Å from the nearest part of the defect", "neighbours_in_r²SCAN": "3 Ga at 1.91 to 1.93 Å and 1 Mg at 2.00 Å", "Bader_charge_in_r²SCAN_e": -1.74, "against": "the line of N in the perfect crystal", "shift_eV": {"r²SCAN": -0.6, "HSE06": -0.62, "PBEsol": -0.59}, "agreement_between_methods": "The three methods agree on the sign. They span 0.03 eV, or 5% of their mean size.", "parts_in_r²SCAN_eV": {"initial_state": -0.69, "screening": 0.09}, "alignment_and_images_included_in_r²SCAN_eV": -0.06, "reference_sites_in_r²SCAN": [{"neighbours": "4 Ga at 1.95 Å", "Bader_charge_e": -1.61}]}, {"line": "Ga 2p", "atom": "Ga2", "which": "the Ga whose bonds the defect changes most, or one of several such, which is on or near a site of its own, 1.9 Å from the nearest part of the defect", "neighbours_in_r²SCAN": "3 N at 1.95 Å", "Bader_charge_in_r²SCAN_e": 1.16, "against": "the line of Ga in the perfect crystal", "shift_eV": {"r²SCAN": 0.23, "HSE06": 0.29, "PBEsol": 0.21}, "agreement_between_methods": "The three methods agree on the sign. They span 0.08 eV, or 33% of their mean size.", "parts_in_r²SCAN_eV": {"initial_state": 0.59, "screening": -0.36}, "alignment_and_images_included_in_r²SCAN_eV": -0.06, "reference_sites_in_r²SCAN": [{"neighbours": "4 N at 1.95 Å", "Bader_charge_e": 1.61}]}], "structure_in_r²SCAN": {"shape": "One Mg lies on a 4-fold site of Ga, with 3 N at 2.00 Å. A 4-fold site of N is empty, 2.05 Å from the Mg.", "largest_force_eV_per_Å": 0.03, "triplet_above_the_closed_shell_at_this_structure_and_k_point_eV": 2.67, "nearest_and_most_shifted_atoms": {"columns": "atom, x, y and z (Å from the defect's middle), Bader charge (e), and initial-state shift (eV; Ga 2p, Mg 2p and N 1s) from its own site in the perfect crystal, or for one of the defect's own atoms from its reference", "rows": ["Mg1 0.000 -0.001 -1.025 +1.60 +1.22", "Ga2 1.553 -0.898 1.668 +1.16 +0.59", "Ga3 -1.556 -0.897 1.669 +1.16 +0.59", "Ga4 -0.001 1.800 1.670 +1.17 +0.61", "N5 1.662 -0.957 -1.577 -1.74 -0.69", "N6 0.000 1.916 -1.578 -1.74 -0.68", "N7 -1.663 -0.957 -1.576 -1.74 -0.69", "Ga8 1.605 -0.924 -3.508 +1.61 -0.14", "Ga9 -1.607 -0.926 -3.507 +1.61 -0.14", "Ga10 -0.002 1.853 -3.509 +1.61 -0.13", "N11 -0.001 0.000 -4.140 -1.62 -0.04", "N12 3.154 0.002 1.024 -1.60 +0.16", "N13 1.581 2.731 1.023 -1.60 +0.16", "N14 -3.155 0.003 1.023 -1.60 +0.16", "N15 -1.577 -2.733 1.024 -1.60 +0.15", "N16 1.576 -2.734 1.024 -1.60 +0.15", "N17 1.582 -0.912 3.616 -1.60 +0.16"]}, "references": {"Mg_Ga(-1)": "One Mg lies on a 4-fold site of Ga, with 4 N at 2.03 to 2.04 Å."}, "primitive_cell_Å": ["3.1839 0.0000 0.0000", "-1.5920 2.7574 0.0000", "0.0000 0.0000 5.1846"], "supercell_matrix": [[3, -1, 1], [-2, -3, 2], [1, -2, -2]], "nearest_image_Å": 12.6}, "run_times": ["r²SCAN relaxation in VASP, with core levels and a triplet's single point, 2 runs (155 to 156 atoms): 1,164 to 1,791 s each on 16 vCPUs (AMD EPYC).", "r²SCAN relaxation of the perfect cell in VASP, with core levels (156 atoms): 701 s on 16 vCPUs (AMD EPYC).", "r²SCAN single point in VASP, and its Bader charges in critic2, 3 runs (155 to 156 atoms): 600 to 664 s each on 16 vCPUs (AMD EPYC).", "r²SCAN single points without a core hole and with each, in VASP, from a semilocal warm-up, 4 runs (155 to 156 atoms): 970 to 2,729 s each on 16 vCPUs (AMD EPYC).", "HSE06 single point without a core hole, in VASP, from a semilocal warm-up, 3 runs (155 to 156 atoms): 2,170 to 3,197 s each on 16 vCPUs (AMD EPYC).", "HSE06 single point with a core hole, in VASP, from a semilocal warm-up, 6 runs (155 to 156 atoms): 1,786 to 3,528 s each on 16 vCPUs (AMD EPYC, Intel Xeon).", "PBEsol single points without a core hole and with each, in VASP, from a semilocal warm-up, 4 runs (155 to 156 atoms): 486 to 920 s each on 16 vCPUs (AMD EPYC).", "PBEsol single point without a core hole, in VASP, from a semilocal warm-up (156 atoms): 181 s on 16 vCPUs (Intel Xeon)."]}